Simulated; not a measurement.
{"step": "CoH(PF2)(PF3)* → CoH(PF2)* + PF3*", "face": "CoAl(110)", "about": "Part of a network of reactions for the thermal atomic layer deposition of CoAl on itself. The slab was cut from the crystal at rev-vdW-DF2's lattice (a = 2.839 Å), and is 6.2 Å thick, with its lowest 50% of atoms held and Al and Co outermost. It's the face that NiAl and RhAl have lowest in rev-vdW-DF2, and its surface energy is 5% above that of CoAl's own lowest, (210), at the middle of the film's range of chemical potentials. In rev-vdW-DF2's tests of this slab with Cl, CO and an adatom, a finer k-mesh than the energies' moved an energy of adsorption by up to 0.02 eV (0.8%), a wider cell (where the site was the same) by 0.006 eV (0.3%), and more held layers by 0.04 eV (1.9%), where the percentages are of those energies' mean size. The clean slab has no moment in rev-vdW-DF2, but r²SCAN+rVV10 has a magnetic state that is 41 meV an atom lower, which isn't used.", "method": "Plane-wave PAW DFT in our DFT code. rev-vdW-DF2 made the structures and vibrations, from starts that learned potentials proposed, and r²SCAN+rVV10, optB88-vdW and RPBE are single points on those structures. optB88-vdW is close kin to rev-vdW-DF2, so their agreement shows little, and RPBE has no dispersion, so it binds large fragments too weakly. A star marks what is adsorbed. Each fragment is alone in its cell on a clean face, where a film that grows is crowded and rough. Energies are electronic, with no zero-point energy unless they say so. The slab is Al32Co32, with its lowest 32 atoms held, in a cell of 0.91 nm² by 22.5 Å, with a dipole correction. Its k-mesh is 2×2 shifted for structures and 3×3 shifted for energies, which are extrapolated from a Gaussian smearing of 0.2 eV. Each energy had a search for lower electronic states. rev-vdW-DF2's also tested for a magnet, and the other methods have spin only where it found one. Wavenumbers are with the slab held still, so by the reduced mass the stretch of a bond to one of its atoms is too low, by up to about half where that atom is much the lighter. Reactants and products are each at their lowest found, and apart, from runs that aren't among those timed here. Atoms count as bonded within 1.22 times the sum of their covalent radii plus 0.1 Å, and hollows of different stacking aren't told apart.", "search": "The learned potential PET-MAD began 18 scans and 40 guesses with the bonds half made, and refined the lowest, which it also tried at 24 other places. Another learned potential climbed from 32 copies of the lowest tops. DFT tried 2 of the lowest paths, and a lower one may exist. Moves between sites and conformers are taken to be faster than the step. One calculator jumped between all these structures, which is the likely cause of any warning on its trajectory's energy.", "known_errors": ["Against 15 barriers of small molecules on Ru, Rh, Ir and NiAl, derived from measurements (three are those of functionals that match molecular beams, one of them RPBE), the mean absolute error was 0.41 eV (46% of the mean size) in rev-vdW-DF2, 0.50 (55%) in r²SCAN+rVV10, 0.35 (39%) in optB88-vdW and 0.16 (18%) in RPBE. On average rev-vdW-DF2 put the 7 from the gas 0.56 eV (77%) too low, the 5 splittings on the surface 0.29 eV (31%) too low and the 3 recombinations 0.28 eV (22%) too high. In rev-vdW-DF2, 29 differences between them of over 0.2 eV (0.87 on average) were 58% off, and 86% had the right sign. So rev-vdW-DF2 missed our pass mark (0.2 eV and 25%, with differences under 50% off and 85% right in sign). RPBE met it. Trends between faces are barely tested. No measured case had a halogen, a precursor or a large ligand, or was on Mo or a silicide.", "In all 26 whole reactions that were checked against tabulated enthalpies (of metal halides, carbonyls and RuO₄), all four methods put the way from the gaseous precursor to the film too far uphill, by a mean 1.6 to 1.9 eV a molecule (47% to 57% of the mean size). Their spread doesn't show this error, and how it's shared among the steps is unknown.", "A random 162 steps were searched again on PET-MAD alone, about three times as hard and from another seed. In rev-vdW-DF2 its top was over 0.1 eV lower (about 14% of a typical barrier) in 24, and that much higher in 11. Only 10 of the lower ones were converged saddles that lead to the products, and those were at most 0.5 eV lower.", "As a test of the program alone, VASP made r²SCAN+rVV10 single points on the same structures for 1099 steps of smaller fragments without spin. Its barriers differed from our DFT code's by a mean 0.004 eV (0.6% of their mean size), and by at most 0.03."], "outcome": "The top is a saddle that was converged on DFT's forces, with a negative curvature along its mode. DFT relaxations from its two sides gave the structures before and after it. Those could stop at 0.05 eV/Å, so either may be a shelf and no true minimum. The Co–F distance is already 2.50 Å in the minimum before this saddle, which is past what counts as a bond. ", "top_above_the_reactants_eV": {"r²SCAN+rVV10": 0.73, "optB88-vdW": 0.72, "RPBE": 1.04}, "reaction_energy_eV": {"rev-vdW-DF2": -0.02, "r²SCAN+rVV10": -0.05, "optB88-vdW": 0.01, "RPBE": 0.02, "range": "0.07 eV, of values near zero (0.06 eV without RPBE)", "signs": "too near zero to tell"}, "rates": {"about": "By transition-state theory, at kT/h over the highest in free energy of the top and the two sides, with no tunnelling, diffusion or count of equivalent paths. Where two fragments meet, a constant is per site, and is to be multiplied by both coverages. The adsorbate's atoms vibrate harmonically on a rigid slab, with imaginary modes and those under 50 cm⁻¹ raised to that, which understates the entropy of what is loosely bound.", "°C": [200, 300, 400], "forward": {"rev-vdW-DF2_zero_point_change_to_the_top_eV": -0.04, "rev-vdW-DF2_prefactor_over_the_top_at_300_°C_per_s": "2.0e+12", "log10_rate_constant_per_s": {"rev-vdW-DF2": [5.1, 6.4, 7.3], "r²SCAN+rVV10": [4.9, 6.2, 7.2], "optB88-vdW": [5.0, 6.3, 7.2], "RPBE": [1.6, 3.5, 4.8], "range": [3.5, 2.9, 2.5], "range_without_RPBE": [0.2, 0.2, 0.1]}}, "backward": {"rev-vdW-DF2_zero_point_change_to_the_top_eV": 0.0, "rev-vdW-DF2_prefactor_over_the_top_at_300_°C_per_s": "1.8e+12", "log10_rate_constant_per_s": {"rev-vdW-DF2": [4.5, 5.8, 6.8], "r²SCAN+rVV10": [4.0, 5.5, 6.5], "optB88-vdW": [4.7, 6.0, 7.0], "RPBE": [1.4, 3.3, 4.6], "range": [3.3, 2.7, 2.4], "range_without_RPBE": [0.7, 0.5, 0.5]}}}, "in_rev-vdW-DF2": {"apart": {"CoH(PF2)(PF3)*": "Co to 2 Al and 2 Co; P to 1 Co; H to 1 Co", "CoH(PF2)*": "Co to 2 Al and 2 Co; P to 2 Al and 2 Co; H to 1 Co", "PF3*": "P to 1 Co"}, "along_the_path": {"before": {"eV_against_the_top_on_the_structures_mesh": -0.55, "parting_Co1–F2_Å": 2.5, "bonded": "Co to 2 Al and 2 Co; P to 1 Co (×2); H to 1 Co"}, "top": {"eV_against_the_top_on_the_structures_mesh": 0.0, "parting_Co1–F2_Å": 4.48, "bonded": "Co to 2 Al and 2 Co; P to 2 Al and 2 Co; P to 1 Co; H to 1 Co"}, "after": {"eV_against_the_top_on_the_structures_mesh": -0.6, "parting_Co1–F2_Å": 5.55, "bonded": "Co to 2 Al and 2 Co; P to 1 Co (×2); H to 1 Co"}}, "at_the_top": {"bonds_to_the_slab_Å": {"Co1–Al(s)": [2.28, 2.29], "Co1–Co(s)": [2.55, 2.65], "P3–Co(s)": [2.23, 2.28], "P3–Al(s)": [2.77, 2.88], "P7–Co(s)": [2.1], "H9–Co(s)": [1.59]}, "own_bonds_Å": {"F2–P3": 1.62, "P3–F4": 1.61, "P3–F5": 1.62, "Co1–P7": 2.08, "F6–P7": 1.6, "P7–F8": 1.6, "Co1–H9": 1.69}, "bader_charge_e": -1.43, "bader_charges_e": {"Co1": -0.54, "F2": -0.82, "P3": 1.96, "F4": -0.79, "F5": -0.79, "F6": -0.8, "P7": 1.42, "F8": -0.8, "H9": -0.28}, "work_function_eV": {"clean": 5.0, "with_it": 5.53}, "d_band_centre_of_the_bonded_atoms_when_clean_eV": -0.72, "largest_move_of_a_slab_atom_Å": 0.22, "wavenumbers_cm-1": "92i 37 50 67 90 113 118 162 166 175 193 208 212 268 309 353 361 416 420 475 696 712 726 755 791 1118 1456", "structure_Å": "Co1 0.00 0.00 1.59; F2 -2.20 -3.80 2.47; P3 -0.96 -4.54 1.75; F4 -1.00 -5.86 2.68; F5 0.15 -3.86 2.70; F6 -1.46 2.57 2.85; P7 -1.64 1.19 2.04; F8 -2.88 0.67 2.90; H9 1.40 -0.94 1.47; Al(s) 0.80 1.32 -0.10; Al(s) -0.95 -1.22 -0.09; Co(s) -1.70 1.18 -0.06; Co(s) 1.57 -1.08 -0.10; Al(s) -2.67 -3.37 -0.09; Al(s) 0.84 -5.79 -0.11; Co(s) -0.18 -3.58 -0.11; Co(s) -1.66 -5.65 -0.12"}}, "doubts": ["Some of these results are doubtful; see the notes after them."], "notes_on_the_results": {"doubts": ["CoH(PF2)* has a moment, but r²SCAN+rVV10 would make the whole slab a magnet. So that method ran without spin, and its energy includes rev-vdW-DF2's change with spin, of -0.07 eV."]}, "run_times": ["a search for a fragment's poses with the learned potential PET-MAD (73 atoms): 779 s on 16 vCPUs (Intel Xeon).", "a search for a step's saddles with the learned potential PET-MAD (73 atoms): 1,493 s on 16 vCPUs (Intel Xeon).", "rev-vdW-DF2 search for a saddle and its ends in our DFT code, with the learned potential PET-MAD choosing the steps, 4 runs (73 atoms): 190 to 1,807 s each on 16 vCPUs (AMD EPYC, Intel Xeon).", "rev-vdW-DF2 relaxation of a slab in our DFT code (64 atoms): 17 s on 16 vCPUs (AMD EPYC).", "rev-vdW-DF2 single point on a slab in our DFT code, with a search for lower electronic states, 3 runs (64 to 73 atoms): 11 to 356 s each on 16 vCPUs (AMD EPYC).", "r²SCAN+rVV10 single point on a slab in our DFT code, with a search for lower electronic states, 2 runs (64 to 73 atoms): 62 to 118 s each on 16 vCPUs (AMD EPYC, Intel Xeon).", "optB88-vdW single point on a slab in our DFT code, with a search for lower electronic states, 2 runs (64 to 73 atoms): 23 to 27 s each on 16 vCPUs (AMD EPYC).", "RPBE single point on a slab in our DFT code, with a search for lower electronic states, 2 runs (64 to 73 atoms): 15 to 37 s each on 16 vCPUs (AMD EPYC, Intel Xeon).", "searches for saddles and their ends with a learned potential, and not DFT (73 atoms): 25 s on one shared H100.", "rev-vdW-DF2 force constants of an adsorbate by finite differences in our DFT code, 2 runs (73 atoms): 280 to 383 s each on 16 vCPUs (AMD EPYC, Intel Xeon)."]}